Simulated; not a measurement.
{"formula": "MgCd4O5", "space_group": "I4/mmm", "property": "Bader charges", "method": {"name": "r²SCAN, with Bader's analysis of the density", "program": "our DFT code", "known_error": "In our tests on over 100 crystals, our DFT code's and VASP's mean charges of an element differed by 0.01 e in the median, and by about 0.3 e at most, in perchlorates, where our DFT code's match a calculation with all the electrons."}, "notes": ["Sites are numbered by element in the order of the structure's list, and are given only where an element's atoms differ by 0.05 e or more.", "A Bader charge is not an oxidation state: in a salt it's usually smaller, and in an alloy it also counts how the atoms share the space.", "Our own script averages the atoms' charges, and gives any maximum of the density on a bond between two like atoms of a non-metal or metalloid to those atoms.", "The remaining notes are on the crystal's structure and ground state.", "Another structure of this formula, one from Alexandria in space group I4/m, lies 15 meV per atom below the crystal.", "The gap of an oxide of Zn, Cd, In or tetravalent Sn in r²SCAN is often half the real one."], "values": {"mean_charges_e": {"Mg": 1.75, "Cd": 1.25, "O": -1.35}, "charges_of_unlike_sites_e": {"O1": -1.55, "O2": -1.34, "O3": -1.25}, "mean_basin_volumes_Å3": {"Mg": 5.3, "Cd": 13.6, "O": 12.9}}, "structure": {"cell": {"a": 3.281, "c": 23.119}, "sites": [["Mg", "2a", 0, 0, 0], ["Cd", "4e", 0, 0, 0.1977], ["Cd", "4e", 0, 0, 0.4029], ["O", "2b", 0, 0, 0.5], ["O", "4e", 0, 0, 0.0924], ["O", "4e", 0, 0, 0.3008]], "relaxed_in": "r²SCAN", "starting_structure": "a calculated one from the Alexandria database"}, "ground_state": {"method": "r²SCAN", "program": "our DFT code", "energy_above_hull_meV_per_atom": 60, "magnetic_order": "none"}, "run_times": {"this_property": ["Our DFT code, r²SCAN single point with Bader charges (10 atoms, 288 k-points): 10 s on 4 vCPUs (AMD EPYC)."]}}